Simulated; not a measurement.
{"formula": "Fe3Ni4", "space_group": "Immm", "property": "orbital make-up of the electronic states", "method": {"name": "r²SCAN, with Löwdin's projections of the states", "program": "our DFT code", "known_error": "In our tests on 61 crystals, our DFT code and VASP agreed within 0.05 eV on a centre and 1 point on a share nine times in ten, but another choice of orbitals often changes a share by 10 to 60% of itself, and typically moves a centre by 0.1 eV, or by 0.3 for an early metal's d and 0.7 for a metal's p."}, "notes": ["Our DFT code projects the states on free atoms' orbitals, made orthogonal by Löwdin's method, and our own script averages over energy, so counts and shares are approximate.", "A shell's centre is the mean energy of the middle 80% of its filled states, over all its element's atoms, and its marks are the means around their 10% and 90% points. Its count includes its share of the bonds, so a formally empty shell has one too.", "Energies are from the Fermi level, and states are counted down to −12 eV. A shell may have gaps between its marks, so its centre is a mean and needn't be a level. Weight in a distant band can pull a mark far out, and the centre too.", "Densities of states are of both spins, and are converged to about 5%, except beside narrow peaks and in dips. Those at the Fermi level are averaged over about 0.1 eV, so beside a steep edge they take in its tail.", "The rest of the states lies in shells that aren't named, such as most elements' outer s, or in no orbital, as between the atoms. Most metals' empty p shells aren't projected on, so their neighbours' counts and shares take in part of that weight.", "The remaining notes are on the crystal's structure and ground state.", "r²SCAN puts the magnetic metals Cr, Fe and Co too low in energy beside many of their compounds, so one that has been made can seem unstable, most of all where that element is among its competing phases.", "r²SCAN can give a metal moments that are too large, or that the real one lacks, and can choose the wrong order."], "values": {"filled_shells": {"Fe 3d": {"electrons_per_atom": 6.7, "centre_eV": -3.17, "lower_mark_eV": -5.1, "upper_mark_eV": -1.0}, "Ni 3d": {"electrons_per_atom": 8.8, "centre_eV": -2.36, "lower_mark_eV": -4.3, "upper_mark_eV": -1.0}}, "states_at_the_fermi_level_per_eV_per_atom": 0.73, "mean_states_per_eV_per_atom_in_ranges_from_the_fermi_level": {"−1.5 to 0 eV": 1.32, "−0.3 to 0 eV": 0.73, "0 to 0.3 eV": 0.71, "0 to 1.5 eV": 0.79}, "shares_at_the_fermi_level_percent": {"Fe 3d": 43, "Ni 3d": 43, "the rest": 15}, "states_at_the_fermi_level_per_eV_per_atom_of_its_element": {"Fe 3d": 0.72, "Ni 3d": 0.54}}, "structure": {"cell": {"a": 2.509, "b": 3.49, "c": 17.741}, "sites": [["Fe", "2a", 0, 0, 0], ["Fe", "4i", 0, 0, 0.1452], ["Ni", "4i", 0, 0, 0.2857], ["Ni", "4i", 0, 0, 0.4286]], "relaxed_in": "r²SCAN", "starting_structure": "a calculated one from the Alexandria database"}, "ground_state": {"method": "r²SCAN", "program": "our DFT code", "energy_above_hull_meV_per_atom": 21, "magnetic_order": "ferromagnetic"}, "notes_on_the_results": {"notes": ["Within 1.5 eV of the Fermi level the density of states, per eV and atom and averaged over about 0.1 eV, is highest (2.96) at −1.40 eV. Within 1.5 eV of the Fermi level it is lowest (0.55) at +0.45 eV."]}, "run_times": {"this_property": ["Our DFT code, r²SCAN single point with density of states (7 atoms, 14×14×14 k-mesh, 26×26×26 k-mesh for the density of states, spin-polarised): 2.5 min on 16 vCPUs (AMD EPYC)."]}}